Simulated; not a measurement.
{"formula": "Sr2Hf7O16", "space_group": "R-3", "property": "Seebeck coefficient against doping and temperature", "of": {"carriers": "electrons"}, "method": {"name": "Boltzmann equation at a constant relaxation time, on HSE06's bands with spin–orbit coupling, as our own script fitted them to its levels and r²SCAN's", "program": "The DFT code and BoltzTraP2 26.3.1", "known_error": "In our only tests with gaps over 1 eV in r²SCAN, on three oxides and TiCoSb, whose gaps reach 2.2 eV, it fell short of all 14 measured coefficients, typically by a third. Our checks add no k-points between the lines that a note describes, so a value can occasionally be off by several times what they show, above all where many bands cross near an edge, as in a supercell."}, "notes": ["Each mass is that of one parabolic band with as many electrons and the same conductivity or Seebeck coefficient.", "The values without an axis are for grains of all orientations side by side.", "While one sign of carrier conducts, the coefficient depends on how the relaxation time changes with energy, and not on its length. The second set of values has scattering in proportion to the density of states, which in doped crystals missed measurements by more, nearly always falling short, and sometimes had the wrong sign.", "Doping only moves the Fermi level in the static crystal's bands, which is crude at 10²¹ per cm³. Phonon drag and polarons are left out, and whether the crystal can be so doped or so heated isn't calculated.", "The remaining notes are on the crystal's structure and ground state.", "The gap in r²SCAN is typically 20 to 30% too narrow, by our tests."], "caution": "Some of these results are doubtful; see the notes after them.", "structure": {"cell": {"a": 6.376, "c": 26.664}, "sites": [["Sr", "6c", 0, 0, 0.3337], ["Hf", "3a", 0, 0, 0], ["Hf", "18f", 0.0022, 0.3703, 0.8848], ["O", "6c", 0, 0, 0.2362], ["O", "6c", 0, 0, 0.4296], ["O", "18f", 0.0053, 0.2785, 0.9574], ["O", "18f", 0.0129, 0.2864, 0.1367]], "relaxed_in": "r²SCAN", "starting_structure": "a calculated one from the Materials Project"}, "values": {"net_doping_per_cm3": [1e+18, 1e+19, 1e+20, 1e+21], "seebeck_coefficient_microvolt_per_K": {"300 K": [-690, -492, -294, -107], "600 K": [-757, -559, -361, -166], "900 K": [-794, -595, -397, -201]}, "seebeck_coefficient_with_scattering_by_density_of_states_microvolt_per_K": {"300 K": [-665, -467, -269, -78], "600 K": [-728, -529, -331, -136], "900 K": [-768, -570, -372, -176]}, "seebeck_coefficient_by_axis_microvolt_per_K": {"a": {"300 K": [-684, -486, -288, -98], "600 K": [-748, -550, -352, -158], "900 K": [-784, -585, -387, -190]}, "c": {"300 K": [-724, -526, -330, -143], "600 K": [-791, -593, -394, -197], "900 K": [-827, -629, -430, -233]}}, "conductivity_over_relaxation_time_1e18_per_ohm_m_s": {"300 K": [0.01, 0.1, 0.99, 8.4], "600 K": [0.0074, 0.074, 0.73, 6.5], "900 K": [0.0057, 0.057, 0.57, 5.2]}, "conductivity_over_relaxation_time_by_axis_1e18_per_ohm_m_s": {"a": {"300 K": [0.013, 0.13, 1.3, 10], "600 K": [0.0089, 0.089, 0.88, 7.6], "900 K": [0.0066, 0.066, 0.65, 5.8]}, "c": {"300 K": [0.0045, 0.045, 0.46, 4.8], "600 K": [0.0044, 0.044, 0.44, 4.4], "900 K": [0.004, 0.04, 0.4, 3.9]}}, "fermi_level_above_the_conduction_band_bottom_eV": {"300 K": [-0.16, -0.09, -0.03, 0.05], "600 K": [-0.36, -0.24, -0.12, 0.02], "900 K": [-0.58, -0.4, -0.22, -0.03]}, "conductivity_mass_in_electron_masses": {"300 K": [2.8, 2.8, 2.8, 3.3], "600 K": [3.8, 3.8, 3.8, 4.3], "900 K": [4.9, 4.9, 5.0, 5.4]}, "seebeck_mass_in_electron_masses": {"300 K": [4.6, 4.6, 4.5, 3.9], "600 K": [3.9, 3.8, 3.8, 3.6], "900 K": [3.4, 3.4, 3.4, 3.2]}, "highest_power_factor_over_relaxation_time_1e10_W_per_m_K2_s": {"300 K": 12, "600 K": 18, "900 K": 21}, "doping_at_that_power_factor_per_cm3": {"300 K": 4e+20, "600 K": 8e+20, "900 K": 1e+21}, "seebeck_coefficient_at_that_power_factor_microvolt_per_K": {"300 K": -175, "600 K": -185, "900 K": -201}, "gap_of_these_bands_eV": 6.14}, "ground_state": {"method": "r²SCAN", "program": "dft", "energy_above_hull_meV_per_atom": 4, "magnetic_order": "none"}, "notes_on_the_results": {"notes": ["The bands are r²SCAN's, corrected by a fit to HSE06's own levels at 34 k-points. Near the edges the fit misses a point that is left out of it by about 4 meV, on average.", "The bands have a gap of 6.14 eV, against a gap of 5.01 eV in r²SCAN with spin–orbit coupling.", "Within 0.3 eV of their bottom, the conduction bands have minima at a point near k = (0.29, 0.37, 0.75) (2 valleys), at a point near k = (0.64, −0.37, 0.72) (6 valleys, 0.13 eV higher) and at Γ (one valley, 0.16 eV higher). Here k is in the reciprocal axes of the conventional cell. Valleys with a barrier of under 15 meV between them count as one. Where two bands cross, the interpolation can make the crossing look like a valley.", "The sums count the calculated bands' states within 1.2 eV of the band edges, with BoltzTraP2's limit on the Fermi function's argument (fd._FD_XMAX) set to 60. For the second set, our script finds the mean squared velocity at each energy in bins of 0.005 meV, on up to eight randomly shifted k-meshes.", "BoltzTraP2 interpolated the bands from 441 k-points that symmetry leaves distinct, and misses further points near the edges by about 1 meV. The crystal's lattice planes lie up to 8.9 Å apart, so each k-point near a band edge was put on a line of 16 across the zone, at right angles to those planes. As a check, the sums were repeated with lines of half as many, and with a Fourier series that is smoother from one line to the next, each time with other random shifts. That changes the given tables of Seebeck coefficients and conductivities by 1% or less, with a coefficient's size taken as at least 86 μV/K and at most 500.", "The highest power factor is sought among the dopings of 10¹⁷ to 10²¹ per cm³ that give the coefficient the carriers' own sign, and leave the Fermi level within 0.5 eV of the gap. At 900 K it is still rising at one of those limits."]}, "run_times": {"this_property": ["r²SCAN+SOC single point with band energies, 5 runs (25 atoms, 32 k-points): from 17 s (bands at 4 k-points) to 54 s (bands at 39 k-points) on 16 vCPUs (AMD EPYC), summing to 3.5 min.", "Gaussian-process model of a hybrid's correction to the bands, 3 runs: 1 s each on 4 vCPUs (AMD EPYC), summing to 3 s.", "HSE06+SOC single point with band energies, 5 runs (25 atoms, 16 k-points, bands at 6 k-points, light settings): 2.3 to 4.8 min each on 32 vCPUs, summing to 15 min.", "r²SCAN+SOC single point with band energies, 7 runs (25 atoms, 32 k-points): from 53 s (bands at 49 k-points) to 2.8 min (bands at 48 k-points) on 16 vCPUs (Intel Xeon), summing to 11 min.", "BoltzTraP2, band interpolation and Boltzmann transport, 3 runs (25 atoms, 23 bands): from 37 s (441 irreducible k-points) to 40 s (221 irreducible k-points) on 4 vCPUs (AMD EPYC), summing to 1.9 min.", "BoltzTraP2, band interpolation and search for valleys (25 atoms, 23 bands, 108 irreducible k-points): 3 s on 4 vCPUs (AMD EPYC).", "Together these used 12 vCPU-hours."]}}